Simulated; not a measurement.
{"formula": "Sr2ZnPN", "space_group": "P2_1/m", "property": "phonon spectrum", "method": {"name": "harmonic phonons by finite displacements in r²SCAN", "program": "The DFT code for the forces and phonopy 4.13 for the interpolation, with our own scripts for the force constants and sums", "known_error": "In our tests of r²SCAN on insulators without moments, the highest optical frequency at Γ, without any longitudinal shift, was typically 1.3% from the measured one (91 crystals) and the entropy at 298 K 1.2% (62), with nine in ten within about 6 and 4%, but one soft polar mode was 30% too low."}, "notes": ["The force constants are from frozen waves at 8 distinct wavevectors, on a superlattice that is at least 7 Å across.", "The LO–TO splitting is from Born charges and ε∞ found by perturbation theory with r²SCAN.", "The optical frequencies at Γ are without the shift of the longitudinal modes.", "On a superlattice under 10 Å across the displacements may be off by 5% or more, since it has few of the long waves on which they rest.", "The sums over the modes are given whether or not the crystal survives to each temperature, and leave out anharmonicity and thermal expansion.", "An instability between the calculated wavevectors could be missed, as could a weak one to a uniform strain.", "The Debye temperature is that of a Debye spectrum with the same mean frequency, and can lie far from the usual one, which rests on the sound waves.", "The dispersion's lines are in the reciprocal axes of the conventional cell, and run from Γ up to the wave that doubles the primitive cell. A point with * is interpolated, which is least sure for the lowest branches, and can make a real mode imaginary. At ζ = 0 the longitudinal modes have their shift for that direction. On a superlattice under 10 Å across, a low mode with * can be off by half or more, as one was in our test of HfVGe.", "Wavevectors q are in the reciprocal axes of the conventional cell.", "The remaining notes are on the crystal's structure and ground state.", "The gap in r²SCAN is typically 20 to 30% too narrow, by our tests."], "structure": {"cell": {"a": 6.794, "b": 3.947, "c": 8.505, "beta": 108}, "sites": [["Sr", "2e", 0.1826, 0.25, 0.3794], ["Sr", "2e", 0.2042, 0.25, 0.966], ["Zn", "2e", 0.5281, 0.25, 0.7475], ["P", "2e", 0.6753, 0.25, 0.3003], ["N", "2e", 0.824, 0.25, 0.8264]], "relaxed_in": "r²SCAN", "starting_structure": "a calculated one from the Alexandria database"}, "values": {"has_imaginary_modes": false, "highest_frequency_cm-1": 638, "optical_frequencies_at_gamma_cm-1": [73, 83, 100, 105, 107, 109, 120, 126, 128, 140, 141, 148, 163, 166, 173, 188, 191, 260, 275, 276, 279, 293, 299, 325, 336, 573, 594], "highest_longitudinal_frequency_at_gamma_cm-1": 638, "frequencies_at_zone_boundary_cm-1": {"q = (0, 0, 1/2)": [46, 47, 57, 63, 85, 97, 104, 104, 107, 120, 123, 132, 136, 138, 155, 158, 181, 185, 186, 200, 268, 269, 277, 277, 295, 297, 354, 373, 584, 593], "q = (1/2, 0, 1/2)": [50, 53, 59, 79, 98, 102, 103, 103, 107, 125, 132, 136, 137, 147, 152, 155, 169, 171, 187, 198, 269, 271, 280, 285, 295, 296, 334, 342, 610, 614], "q = (1/2, 0, 0)": [62, 64, 67, 72, 82, 91, 101, 103, 103, 118, 135, 139, 142, 146, 147, 164, 167, 171, 183, 187, 265, 275, 280, 290, 291, 301, 327, 341, 614, 618], "q = (1/2, 1/2, 1/2)": [74, 74, 101, 101, 117, 117, 120, 120, 123, 123, 136, 136, 153, 153, 164, 164, 173, 173, 196, 196, 248, 248, 276, 276, 327, 327, 368, 368, 573, 573], "q = (1/2, 1/2, 0)": [75, 75, 102, 102, 109, 109, 117, 117, 124, 124, 151, 151, 154, 154, 160, 160, 167, 167, 202, 202, 247, 247, 274, 274, 325, 325, 369, 369, 573, 573], "q = (0, 1/2, 1/2)": [85, 85, 103, 103, 108, 108, 116, 116, 141, 141, 147, 147, 152, 152, 159, 159, 167, 167, 191, 191, 252, 252, 274, 274, 329, 329, 373, 373, 577, 577], "q = (0, 1/2, 0)": [89, 89, 98, 98, 112, 112, 117, 117, 138, 138, 146, 146, 154, 154, 158, 158, 167, 167, 191, 191, 253, 253, 273, 273, 326, 326, 375, 375, 577, 577]}, "dispersion_cm-1": {"(ζ, 0, 0)": {"ζ = 0": [0, 0, 0, 73, 83, 100, 107, 107, 109, 120, 126, 128, 141, 141, 148, 165, 173, 187, 191, 203, 260, 275, 276, 290, 293, 299, 326, 336, 594, 638], "ζ = 1/4*": [35, 37, 61, 78, 79, 95, 102, 104, 105, 121, 124, 133, 138, 144, 153, 167, 170, 180, 189, 193, 262, 275, 277, 290, 292, 300, 326, 339, 600, 632], "ζ = 1/2": [62, 64, 67, 72, 82, 91, 101, 103, 103, 118, 135, 139, 142, 146, 147, 164, 167, 171, 183, 187, 265, 275, 280, 290, 291, 301, 327, 341, 614, 618]}, "(0, ζ, 0)": {"ζ = 0": [0, 0, 0, 73, 83, 100, 105, 107, 109, 120, 128, 132, 140, 141, 148, 163, 166, 173, 188, 191, 275, 276, 279, 293, 298, 325, 336, 377, 573, 594], "ζ = 1/4*": [58, 67, 84, 99, 101, 107, 110, 114, 119, 121, 136, 143, 144, 146, 162, 164, 167, 174, 180, 186, 259, 263, 296, 297, 309, 319, 336, 382, 573, 586], "ζ = 1/2": [89, 89, 98, 98, 112, 112, 117, 117, 138, 138, 146, 146, 154, 154, 158, 158, 167, 167, 191, 191, 253, 253, 273, 273, 326, 326, 375, 375, 577, 577]}, "(0, 0, ζ)": {"ζ = 0": [0, 0, 0, 73, 83, 100, 105, 107, 109, 120, 126, 128, 141, 148, 150, 164, 173, 179, 191, 209, 260, 275, 276, 280, 293, 299, 336, 385, 584, 594], "ζ = 1/4*": [27, 28, 48, 69, 75, 100, 103, 107, 116, 122, 124, 130, 133, 142, 153, 162, 176, 182, 189, 205, 262, 274, 275, 279, 294, 298, 343, 380, 584, 594], "ζ = 1/2": [46, 47, 57, 63, 85, 97, 104, 104, 107, 120, 123, 132, 136, 138, 155, 158, 181, 185, 186, 200, 268, 269, 277, 277, 295, 297, 354, 373, 584, 593]}}, "density_of_states": {"bin_width_cm-1": 40, "percent_of_modes": [1, 7, 21, 21, 17, 0, 8, 9, 6, 3, 0, 0, 0, 0, 6, 1]}, "mean_frequency_cm-1": 206, "mean_frequency_by_element_cm-1": {"Sr": 126, "Zn": 169, "P": 222, "N": 389}, "debye_temperature_of_the_mean_frequency_K": 396, "widest_gap_cm-1": 185, "branch_groups": [{"branches": 20, "range_cm-1": [0, 211], "kinetic_energy_percent": {"Sr": 59, "Zn": 24, "P": 15}}, {"branches": 8, "range_cm-1": [246, 387], "kinetic_energy_percent": {"N": 48, "P": 38, "Zn": 13}}, {"branches": 2, "range_cm-1": [572, 638], "kinetic_energy_percent": {"N": 91}}], "zero_point_energy_meV_per_atom": 38.4, "vibrational_free_energy_meV_per_atom": {"50 K": 38, "100 K": 35, "200 K": 18, "298 K": -10, "600 K": -134, "1000 K": -358}, "vibrational_entropy_J_per_K_mol_atoms": {"50 K": 2.9, "100 K": 10.0, "200 K": 22.2, "298 K": 30.8, "600 K": 47.2, "1000 K": 59.8}, "isochoric_heat_capacity_J_per_K_mol_atoms": {"50 K": 6.5, "100 K": 14.2, "200 K": 20.4, "298 K": 22.5, "600 K": 24.3, "1000 K": 24.7}, "isochoric_specific_heat_at_298_K_J_per_g_K": 0.394, "mean_on_site_force_constant_N_per_m": {"Sr": 92, "Zn": 145, "P": 101, "N": 141}, "rms_displacement_along_one_axis_at_298_K_Å": {"Sr": 0.091, "Zn": 0.09, "P": 0.094, "N": 0.092}, "rms_displacement_along_one_axis_at_0_K_Å": {"Sr": 0.042, "Zn": 0.044, "P": 0.054, "N": 0.061}, "rms_displacement_by_axis_at_298_K_Å": {"Sr": {"a": 0.095, "b": 0.088, "c": 0.089}, "Zn": {"a": 0.082, "b": 0.092, "c": 0.098}, "P": {"a": 0.093, "b": 0.08, "c": 0.109}, "N": {"a": 0.084, "b": 0.093, "c": 0.102}}}, "ground_state": {"method": "r²SCAN", "program": "dft", "energy_above_hull_meV_per_atom": 0, "magnetic_order": "none"}, "notes_on_the_results": {"notes": ["The zone's boundary is listed only where a wave doubles the cell. The softest mode there has 57% of its kinetic energy on Sr and 28% on Zn, and moves the atoms mostly along a."]}, "run_times": {"this_property": ["r²SCAN single point, 21 runs (10 atoms, 128 k-points): 19 to 37 s each on 4 vCPUs (AMD EPYC), summing to 11 min.", "r²SCAN single point, 62 runs (20 atoms): from 11 s (64 k-points) to 27 s (4×4×4 k-mesh) on 16 vCPUs (AMD EPYC), summing to 19 min.", "r²SCAN DFPT permittivity and Born charges with their ground state (10 atoms, 72 k-points, 360-point k-mesh for the density and further k-points of its own for the field's response): 76 s on 16 vCPUs (AMD EPYC).", "phonopy, phonon spectrum and thermal properties from given force constants (10 atoms): 2 s on 4 vCPUs (AMD EPYC).", "phonopy, phonon density of states from given force constants (10 atoms): 2 s on 4 vCPUs (AMD EPYC).", "phonopy, phonon dispersion from given force constants (10 atoms): 1 s on 4 vCPUs (AMD EPYC).", "Together these used 6.1 vCPU-hours."]}}